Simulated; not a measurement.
{"formula": "Sc5Sn3", "space_group": "P6_3/mcm", "property": "relaxed structure and ground state", "method": {"name": "rVV10", "program": "VASP 6.6.1", "in_general": "The crystal is relaxed with density functional theory in VASP, a plane-wave PAW code, using rVV10, a nonlocal van der Waals functional, with spin. DFT starts from a learned potential's guess (PET-MAD or PET-OMat) where that lies near the starting structure, and from the starting structure too where the guess goes far. A few collinear magnetic orders are tried wherever a moment survives, and the relaxation keeps the starting symmetry unless such an order lowers it. All this is at 0 K, for perfectly ordered crystals, without zero-point energy, spin–orbit coupling or a Hubbard U. VASP gives the energies, forces and stresses, and our own optimiser moves the atoms and the cell, with the stress corrected for the finite cutoff."}, "structure": {"cell": {"a": 8.471, "c": 6.098}, "sites": [["Sc", "4d", "1/3", "2/3", 0], ["Sc", "6g", 0.2347, 0, 0.25], ["Sn", "6g", 0.6054, 0, 0.25]], "relaxed_in": "rVV10", "starting_structure": "a measured one from the Crystallography Open Database", "before_relaxation": {"space_group": "P6_3/mcm", "cell": {"a": 8.35, "c": 6.055}, "sites": [["Sc", "4d", "1/3", "2/3", 0], ["Sc", "6g", 0.2376, 0, 0.25], ["Sn", "6g", 0.6049, 0, 0.25]]}}, "values": {"volume_Å3_per_atom": 23.68, "density_g_per_cm3": 5.09, "formation_energy_eV_per_atom": -0.622, "band_gap_eV": 0.0, "magnetic_order": "none"}, "measured": ["Measured at an unlisted temperature: a = 8.350 Å and c = 6.055 Å (Derkach et al., Zeitschrift für Kristallographie - New Crystal Structures 212, 290, 1997; COD 8104090). The relaxed volume is 3.6% larger. In the measured cell, the relaxed fractional coordinates put every atom within 0.03 Å of its measured place."], "notes_on_the_results": {"notes": ["Relaxed Sc₅Sn₃: space group P6_3/mcm, 16 atoms in the primitive cell, 23.68 Å³ per atom, 5.09 g/cm³", "Neighbours: Sc1 has 6 Sn at 3.02 Å and 8 Sc (2 at 3.05 and 6 at 3.65 Å). Sc2 has 5 Sn (2 at 2.91, 1 at 3.14 and 2 at 3.34 Å) and 10 Sc (2 at 3.44, 4 at 3.64 and 4 at 3.65 Å). Sn has 9 Sc at 2.91 to 3.34 Å and 2 Sn at 3.53 Å.", "Formation energy: −0.622 eV per atom, from hcp Sc (space group P6_3/mmc) and grey Sn (space group Fd-3m).", "Magnetism: no moments. No lower state came from starting with parallel spins.", "Band gap (rVV10): none, so it is a metal. The density of states at the Fermi level, averaged over about 0.1 eV, is 0.69 per eV per atom."]}, "run_times": {"this_calculation": ["VASP, rVV10 single point, 4 runs (16 atoms): from 89 s (96 k-points, light settings) to 5.2 min (3×3×3 k-mesh, spin-polarised, light settings) on 32 vCPUs (AMD EPYC), summing to 13 min.", "The learned potential PET-OMat, finite-difference Hessian to precondition DFT's relaxation (16 atoms): 10 s on 4 vCPUs (AMD EPYC).", "VASP, rVV10 relaxation (16 atoms, 80 k-points, 4 steps): 6.5 min on 32 vCPUs (AMD EPYC).", "VASP, rVV10 single point with band energies (16 atoms, 175 k-points, bands at 64 k-points): 12 min on 32 vCPUs (AMD EPYC).", "Together these used 17 vCPU-hours."]}}